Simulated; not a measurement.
{"formula": "Bi2FeAlO6", "space_group": "R3", "property": "effective masses", "method": {"name": "r²SCAN+U without spin–orbit coupling or phonons, as the bare bands' conductivity masses, averaged over each edge's carriers at 300 K", "program": "The DFT code and BoltzTraP2 26.3.1"}, "notes": ["A carrier's mass is the harmonic mean over directions.", "The distance to the next band is the least at one k-point, among the states within 0.1 eV of the edge.", "The masses are averaged over magnetic domains.", "Spin–orbit coupling on its heavy atoms can change the masses markedly.", "The moments are held in their order, which a real crystal may have lost at 300 K. Another order, even of nearly the same energy, can halve or double a heavy mass.", "These masses can depend strongly on the U, and with the same U two codes differed by a quarter in one of our tests. Real carriers in such a crystal may hop as small polarons, which are left out.", "The remaining notes are on the crystal's structure and ground state.", "In our tests on oxides, the gap in r²SCAN with a U missed measured ones by 0.5 eV on average, and was about as often too wide as too narrow.", "r²SCAN+U can choose the wrong magnetic order, or give one to a crystal that really has none."], "caution": "Some of these results are doubtful; see the notes after them.", "structure": {"cell": {"a": 5.488, "c": 13.665}, "sites": [["Bi", "3a", 0, 0, 0], ["Bi", "3a", 0, 0, 0.4974], ["Fe", "3a", 0, 0, 0.2234], ["Al", "3a", 0, 0, 0.7188], ["O", "9b", 0.1143, 0.7755, 0.7861], ["O", "9b", 0.124, 0.3573, 0.2907]], "relaxed_in": "r²SCAN+U (U = 2.5 eV on Fe)", "starting_structure": "a calculated one from the Open Quantum Materials Database"}, "values": {"electron_mass_mₑ": 8.6, "electron_masses_by_direction_mₑ": {"in the ab plane": 8.2, "along c": 9.7}, "electron_density_of_states_mass_mₑ": 5.9, "effective_density_of_conduction_states_at_300_K_per_cm3": 3.6e+20, "distance_to_the_next_conduction_band_of_its_spin_eV": 0.04, "hole_mass_mₑ": 2.8, "hole_masses_by_direction_mₑ": {"in the ab plane": 2.2, "along c": 6.1}, "hole_density_of_states_mass_mₑ": 8.7, "effective_density_of_valence_states_at_300_K_per_cm3": 6.5e+20, "distance_to_the_next_valence_band_of_its_spin_eV": 0.02}, "ground_state": {"method": "r²SCAN+U", "program": "dft", "energy_above_hull_meV_per_atom": 45, "magnetic_order": "antiferromagnetic"}, "notes_on_the_results": {"notes": ["The magnetic cell is twice as large as the crystal's primitive cell. That folds the bands, so the next band can be the same one, brought from another wavevector."], "on_the_method": {"known_error": "We have no test on magnets or on bands as narrow as its electrons', whose masses depend strongly on the functional and the U, and whose real carriers often hop as small polarons."}}, "run_times": {"this_property": ["r²SCAN+U single point with band energies, 6 runs (20 atoms, 200 k-points, spin-polarised): from 66 s (bands at 110 k-points) to 2.3 min (bands at 320 k-points) on 16 vCPUs (AMD EPYC), summing to 9.7 min.", "BoltzTraP2, band interpolation and Boltzmann transport (20 atoms, 14 bands, 629 irreducible k-points): 11 s on 4 vCPUs (AMD EPYC).", "Together these used 2.6 vCPU-hours."]}}